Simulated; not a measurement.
{"material": "amorphous Fe₆₇B₁₉Nb₇Ti₇", "nominal_atomic_percent": {"B": 19.0, "Fe": 67.0, "Nb": 7.0, "Ti": 7.0}, "how_its_cells_were_made": "The learned potential PET-OMat-S 1.0 cooled 4 melts of about 100 atoms (starting temperature 2400 to 2700 K) at 66 to 74 K/ps, with its pressure corrected to DFT's, to 45% of their starting temperature, and then to 300 K in a few ps. VASP, in r²SCAN at one k-point, with collinear spin from a ferromagnetic start, then relaxed each glass's atoms and volume at 0 K. So fast a quench leaves more disorder than a real glass has, and the composition may really crystallise or unmix.", "cell": "Number 2 of 4. One cell's values scatter about the glass's.", "atoms_in_the_cell": {"B": 19, "Fe": 67, "Nb": 7, "Ti": 7}, "structure": {"method": "A learned potential's quench, relaxed in r²SCAN by VASP.", "cubic_cell_side_angstrom": 10.423, "positions_angstrom": {"B": [[1.12, 3.85, 1.04], [9.63, 6.76, 2.83], [8.24, 9.61, 7.01], [7.34, 8.37, 4.25], [7.08, 7.58, 10.29], [5.11, 8.77, 6.5], [4.17, 1.54, 5.02], [7.35, 6.02, 0.67], [3.2, 9.18, 10.01], [8.07, 4.3, 3.92], [2.17, 5.44, 5.03], [6.45, 5.75, 5.87], [3.18, 3.53, 6.94], [3.97, 8.1, 3.47], [6.66, 7.17, 8.58], [3.65, 1.39, 1.36], [3.81, 6.05, 9.1], [1.62, 10.13, 1.85], [1.57, 8.46, 7.51]], "Fe": [[8.44, 3.13, 8.57], [7.98, 6.41, 4.35], [4.98, 6.9, 7.5], [2.45, 5.46, 7.43], [6.79, 9.72, 5.59], [9.63, 0.26, 5.79], [0.61, 5.8, 1.59], [3.08, 3.46, 4.88], [6.06, 1.26, 4.37], [1.53, 1.96, 1.96], [1.75, 4.18, 3.09], [9.69, 4.63, 0.04], [5.05, 0.49, 6.82], [0.55, 6.61, 6.16], [10.4, 8.59, 2.06], [9.21, 7.05, 0.55], [4.95, 2.75, 6.48], [2.1, 8.95, 3.52], [2.5, 1.49, 6.24], [10.4, 4.45, 8.11], [4.22, 4.1, 8.68], [7.87, 7.88, 2.34], [6.48, 4.45, 7.63], [5.75, 5.74, 9.8], [7.4, 3.87, 0.04], [3.57, 5.94, 3.47], [4.46, 5.09, 5.88], [3.86, 9.61, 1.72], [0.28, 0.2, 3.47], [6.12, 2.13, 8.73], [7.43, 7.55, 6.56], [4.77, 0.31, 10.1], [0.67, 9.17, 9.85], [5.17, 2.78, 0.36], [2.81, 2.86, 0.13], [6.35, 9.4, 0.88], [3.46, 9.44, 7.9], [10.19, 2.19, 7.02], [0.93, 2.13, 4.51], [1.47, 9.75, 5.69], [1.2, 0.34, 8.0], [7.14, 2.88, 2.6], [8.49, 8.23, 8.7], [2.94, 0.83, 3.48], [2.58, 7.51, 9.02], [5.54, 7.41, 4.85], [6.66, 3.53, 5.2], [4.78, 7.92, 9.96], [8.62, 9.35, 0.3], [1.81, 2.96, 8.22], [6.01, 5.21, 3.78], [1.77, 4.97, 9.74], [10.18, 0.47, 1.12], [1.0, 3.99, 5.95], [5.86, 4.77, 1.57], [1.19, 6.81, 3.74], [9.14, 0.3, 8.6], [5.63, 0.92, 2.01], [4.07, 9.78, 4.95], [5.76, 9.33, 3.29], [8.37, 5.23, 2.18], [10.11, 4.99, 4.04], [10.1, 8.76, 7.14], [3.66, 1.61, 8.45], [8.15, 5.8, 8.99], [9.65, 3.05, 2.11], [2.24, 0.47, 10.38]], "Nb": [[0.23, 6.8, 8.81], [4.42, 3.04, 2.94], [8.69, 4.74, 6.3], [7.5, 1.56, 6.77], [3.07, 7.55, 5.79], [7.66, 1.33, 0.3], [0.15, 2.31, 9.89]], "Ti": [[8.98, 2.31, 4.47], [3.53, 5.11, 0.88], [2.33, 7.73, 1.27], [6.43, 9.51, 8.48], [8.14, 10.36, 2.96], [9.62, 8.37, 4.66], [5.47, 7.16, 1.89]]}}, "density": {"method": "The volume that VASP's r²SCAN gave after the learned potential's quench.", "known_error": "Against 31 measured amorphous metals it was 3% high on average, and its root-mean-square error in a change was 9%.", "g_per_cm3": 7.23}}